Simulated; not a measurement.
{"formula": "SrCu2Al3", "space_group": "P6/mmm", "property": "relaxed structure and formation energy", "method": {"name": "r²SCAN", "program": "dft", "known_error": "On alloys and other crystals with few anions or none in our tests, it missed measured formation enthalpies by 0.05 eV per atom and volumes by 1.5% on average. Its competing phases and elements may have used any of our builds. Put on one zero, their energies agreed within 0.13 meV per atom in nine of ten, but about one magnetic run in fifty ended in another state."}, "notes": ["A learned potential took the relaxation's first steps, and DFT finished it. No distortion of lower symmetry was looked for, except any that an order of spins or orbitals brings, so the crystal may be unstable against one.", "The hull is built from a list of measured and predicted phases of these elements, in the same method. Most of those were relaxed by a learned potential and then loosely by DFT, which in a few left the potential's cell as it was.", "In our tests the cohesive energies of 22 transition metals missed by 0.4 eV per atom on average, and a compound carries its elements' errors in proportion.", "The states at the Fermi level are averaged over about 0.1 eV.", "The formation energy is relative to fcc Sr (ferromagnetic in r²SCAN, unlike the real metal; the moments lower that metal by about 8 meV per Sr atom), fcc Cu and fcc Al."], "values": {"formation_energy_eV_per_atom": -0.321, "energy_above_hull_meV_per_atom": 20, "cohesive_energy_eV_per_atom": 3.71, "band_gap_eV": 0.0, "states_at_fermi_level_per_eV_per_atom": 0.26, "unenhanced_sommerfeld_coefficient_mJ_per_K2_per_mol_of_atoms": 0.61, "density_g_per_cm3": 4.57, "volume_Å3_per_atom": 17.91, "magnetic_order": "none", "dimensions_of_bonding": 3, "is_polar": false, "nearest_neighbours_Å": {"Cu–Al": 2.59, "Sr–Cu": 3.18}, "neighbours": {"Sr": "6 Cu at 3.18 Å, 12 Al at 3.43 Å and 2 Sr at 4.09 Å", "Cu": "6 Al at 2.59 Å, 3 Sr at 3.18 Å and 3 Cu at 3.18 Å", "Al": "4 Cu at 2.59 Å, 4 Al at 2.75 Å and 4 Sr at 3.43 Å [icosahedron]"}, "lowest_mixture_of_other_formulas": [{"formula": "SrCuAl2", "space_group": "Cmcm", "share_of_atoms": 0.476, "formation_energy_eV_per_atom": -0.327, "structure_is_by_analogy": true}, {"formula": "SrCu7Al6", "space_group": "Cmcm", "share_of_atoms": 0.333, "formation_energy_eV_per_atom": -0.351, "structure_is_by_analogy": true}, {"formula": "SrCu2Al5", "space_group": "Immm", "share_of_atoms": 0.191, "formation_energy_eV_per_atom": -0.324, "structure_is_from": "Alexandria"}], "energy_above_that_mixture_meV_per_atom": 13}, "structure": {"cell": {"a": 5.508, "c": 4.09}, "sites": [["Sr", "1a", 0, 0, 0], ["Cu", "2c", "1/3", "2/3", 0], ["Al", "3g", 0.5, 0, 0.5]], "relaxed_in": "r²SCAN", "before_relaxation": {"source": "a calculated one from the Alexandria database", "space_group": "P6/mmm", "cell": {"a": 5.523, "c": 4.141}, "sites": [["Sr", "1a", 0, 0, 0], ["Cu", "2c", "1/3", "2/3", 0], ["Al", "3g", 0.5, 0, 0.5]]}}, "notes_on_the_results": {"notes": ["The crystal lies 20 meV per atom above another structure of this formula, one from OQMD in space group Cmcm. That structure has a formation energy of −0.341 eV per atom and 18.3 Å³ per atom, and is listed with 12 atoms in its primitive cell. On its own mesh of k-points, that structure's gap is zero in r²SCAN.", "No lower state came from starting with parallel spins."]}, "run_times": {"relaxation_and_ground_state": ["The learned potential PET-MAD, first guess at the structure, which DFT may not use (6 atoms): 11 s on 4 vCPUs (Intel Xeon).", "r²SCAN single point, 5 runs (6 atoms): from 6 s (441 k-points, light settings) to 10 s (972 k-points) on 4 vCPUs (AMD EPYC), summing to 39 s.", "r²SCAN relaxation (6 atoms, 441 k-points, 4 steps): 11 s on 4 vCPUs (AMD EPYC).", "r²SCAN relaxation (6 atoms, 972 k-points, 4 steps): 5 s on 16 vCPUs (AMD EPYC).", "r²SCAN single point with band energies (6 atoms, 490 k-points, bands at 171 k-points): 8 s on 4 vCPUs (AMD EPYC).", "Together these used 5.9 vCPU-minutes."]}}